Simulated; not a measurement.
{"formula": "LaCe2CuN4", "space_group": "Cmcm", "property": "spin–orbit splittings at the band edges", "method": {"name": "r²SCAN with spin–orbit coupling", "program": "dft", "known_error": "In our tests on 11 semiconductors with no atom heavier than tellurium, r²SCAN's split-off energies were typically 5% under the measured ones (in Carrier and Wei, arXiv:cond-mat/0403409), while its gaps are usually too narrow, and its spin splittings have had only one test against measurement (Sakano et al., arXiv:1205.3005)."}, "notes": ["The bands, and so the gap, were made self-consistent with spin–orbit coupling, with no atom moved.", "The crystal has an inversion, which with time reversal keeps every level twofold, so no band's spins are split.", "Coordinates of k are in the reciprocal axes of the conventional cell.", "The remaining notes are on the crystal's structure and ground state.", "The gap in r²SCAN is typically 20 to 30% too narrow, by our tests."], "structure": {"cell": {"a": 3.552, "b": 11.579, "c": 11.674}, "sites": [["La", "4c", 0, 0.102, 0.25], ["Ce", "8f", 0, 0.3682, 0.0573], ["Cu", "4c", 0, 0.8371, 0.25], ["N", "4a", 0, 0, 0], ["N", "4c", 0, 0.4464, 0.25], ["N", "8f", 0, 0.2645, 0.6129]], "relaxed_in": "r²SCAN", "starting_structure": "a calculated one from the Alexandria database"}, "values": {"r²SCAN_gap_without_the_coupling_eV": 1.25, "r²SCAN_gap_with_the_coupling_eV": 1.2, "valence_top_at": "zone-boundary point k = (0.5, 0.5, 0)", "conduction_bottom_at": "near k = (0, 0.67, 0)", "valence_spin_splitting_meV": 0, "valence_spin_splitting_coefficient_α_eV_Å": 0, "conduction_spin_splitting_meV": 0, "conduction_spin_splitting_coefficient_α_eV_Å": 0}, "ground_state": {"method": "r²SCAN", "program": "dft", "energy_above_hull_meV_per_atom": 0, "magnetic_order": "none"}, "notes_on_the_results": {"notes": ["Without the coupling, neither edge is a threefold level that lies clear of the other bands, so no split-off energy is given."]}, "run_times": {"this_property": ["r²SCAN+SOC single point with band energies (16 atoms, 48 k-points, with a search for the band edges over many further k-points): 18 s on 16 vCPUs (AMD EPYC)."]}}